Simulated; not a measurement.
{"formula": "V3Si", "space_group": "Pm-3n", "property": "electron–phonon coupling and superconductivity", "method": {"name": "An attempt at harmonic phonons and their coupling to the electrons by linear response in r²SCAN, without spin–orbit coupling, and then at the isotropic Eliashberg equations, with an assumed μ* of 0.13, the conventional value (arXiv:cond-mat/9604124), which we take at the phonons' root mean square energy", "program": "dft", "known_error": "In our tests on 39 superconductors it gave 0.3 to 5.5 times the measured transition temperature, and typically 1.3 times, on 20 its λ was typically 1.5 times the value inferred from experiment, and a few metals that hardly superconduct, or don't, got transitions of up to 12 K."}, "notes": ["The DFT code relaxed the crystal again in r²SCAN, where its volume is the same. Linear response gave its harmonic phonons and their coupling to the electrons, on a mesh that stands for a supercell 14 Å wide. The electrons' smearing of 0.4 eV, with which the phonons were calculated, can hide a weak charge-density wave. For the sums over the Fermi surface, the phonons and their coupling were interpolated onto a much denser mesh.", "In our test, V and two compounds of Ni got three to five times their measured transitions, and other crystals that are rich in V, Cr or Ni may too."], "caution": "Some of these results are doubtful; see the notes after them.", "values": {"electron_phonon_coupling_lambda": null, "superconducting_temperature_K": null}, "structure": {"cell": {"a": 4.677}, "sites": [["V", "6c", 0.25, 0, 0.5], ["Si", "2a", 0, 0, 0]], "relaxed_in": "r²SCAN", "starting_structure": "a measured one from the Crystallography Open Database"}, "measured": ["The measured resistivity is about 70 μΩ cm, at room temperature (quoted by Sun et al., Proceedings of the National Academy of Sciences of the United States of America, 2024).", "The measured electron–phonon coupling is 1.03, by McMillan's formula with μ* = 0.13, from the Debye and critical temperatures, on a single crystal (assessed by Stewart, arXiv:1505.06393, 2015).", "The measured superconducting critical temperature is 16.8 K, in the tetragonal phase that forms on cooling, by dilatometry, on a single crystal (Sauer et al., arXiv:1904.08611, 2019).", "The measured Sommerfeld coefficient is 53 mJ/K² per mole of formula units, below a martensitic transformation at 21.2 K, by heat capacity, on a single crystal (quoted by Stewart, arXiv:1505.06393, 2015).", "A measured resistivity includes scattering by defects, and in a magnet by spins.", "The coupling isn't measured directly. It is fitted to a tunnelling spectrum, or worked out from the critical temperature with an assumed Coulomb repulsion.", "A measured coefficient includes the enhancement of the electrons' mass by phonons and by spin fluctuations."], "ground_state": {"method": "r²SCAN", "program": "dft", "energy_above_hull_meV_per_atom": 0, "magnetic_order": "ferromagnetic", "kind_of_order_is_decided_in_this_method": false}, "notes_on_the_results": {"notes": ["No value is given. The ground state has moments, which a run in PBEsol didn't keep, and this calculation is of the crystal without them.", "The run's numbers follow all the same. They may be far off.", "Coupling: λ = 2.06, with 2.10 states per eV per atom at r²SCAN's Fermi level. The density of states is averaged over much less than 0.1 eV, and a mean over that range differs from it. The phonons that couple have a logarithmic mean of 22.6 meV and a root mean square of 25.1 meV, so λ⟨ω²⟩ = 1294 meV². That product goes inversely as the mass of the atoms that move, so it weighs light atoms most, and compares the strength of scattering only between crystals of like masses. The highest phonon is 44.5 meV.", "Phonons under 23.9 meV give half of λ. By wavevector, the 38% of the zone that couples most strongly gives half. The three lowest of the 24 branches give 23%. By the atoms that move, V gives 1.85 and Si gives 0.21.", "Transition: the isotropic Eliashberg equations give 41.3 K with an assumed repulsion of μ* = 0.13 at the phonons' root mean square energy, 45.4 K with 0.10 and 37.4 K with 0.16. McMillan's formula gives 35.9 K, and Allen and Dynes's 41.4 K.", "The anisotropic equations, which let the gap vary over the Fermi surface as it can in a clean crystal, and follow the density of states away from the Fermi level, give 41.1 K. At a quarter of that temperature, the middle 90% of the states at the Fermi level have gaps of 7.57 to 10.00 meV, a spread of 28% of their mean.", "The coupling makes the electrons 1 + λ = 3.06 times as heavy, and with that their heat capacity over the temperature is γ = 60.66 mJ/(mol K²) per formula unit. The bands alone give a plasma energy of E = 3.7 eV and a Fermi speed of v = 0.18 × 10⁶ m/s, in the mean over directions. Without defects, the London penetration depth is then ħc√(1 + λ)/E = 94 nm. Mitrović's fit gives a superconducting gap of Δ = 8.54 meV for the isotropic transition, and so a coherence length of ħv/(πΔ(1 + λ)) = 1.42 nm.", "With an eighth of the points on the mesh for the Fermi surface, λ comes out 3% lower, and the transition 1.2 K lower. The density of states on the mesh for the Fermi surface is 3% below the converged one, so λ is probably about as much too low. The figure that is given for the states at the Fermi level is the converged one, and not the mesh's. The phonons' own mesh wasn't refined. The phonons were calculated directly at none of the wavevectors that would double the primitive cell, so an instability there could be missed.", "Its λ is over 1.3, and one so large is often overstated. In our test, three compounds with one got about two to four times the λ that measurements give. The Fermi level lies on a narrow peak, where the density of states is 62% above its mean over about 0.2 eV either way. The smeared phonons don't feel that peak, and scattering would wash it out, so λ may be too high. Spin fluctuations are left out, and if they are strong here they would lower the transition, or remove it.", "The remaining notes are on the crystal's structure and ground state.", "The magnetic order is undecided, since the lowest states are too close to rank with confidence. DFT often gives a metal weak moments that the real one lacks, so this one's may not be real."]}, "run_times": {"this_property": ["r²SCAN single point, 2 runs (8 atoms): 4 s (5×5×5 k-mesh) and 7 s (864 k-points) on 4 vCPUs (AMD EPYC).", "r²SCAN relaxation (8 atoms, 500 k-points, 4 steps): 7 s on 4 vCPUs (AMD EPYC).", "r²SCAN DFPT electron–phonon coupling with its ground state, Boltzmann resistivity and Eliashberg equations (8 atoms, 6×6×6 k-mesh, 3×3×3 q-mesh, 18×18×18 fine k- and q-mesh): 30 min on 16 vCPUs (AMD EPYC).", "Together these used 8.1 vCPU-hours."]}}